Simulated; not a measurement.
{"material": "P4/mmm TiAl(101) on P-6m2 MoP(10-11)", "family": "joints between two conductors", "design": {"substrate": "MoP", "film": "TiAl", "fit": 1}, "method": "One abrupt interface between two stoichiometric slabs in vacuum, at 0 K, with the film strained to the substrate. Indices are on the axes of each space group's standard setting. Each crystal was relaxed beforehand in r²SCAN+rVV10 in VASP. The learned potential PET-MAD ranked its faces and endings, and with D3 chose the arrangement, and but for magnetic metals and some other magnets set the film's thinning and inner displacements and each slab's far face, which DFT holds as they are. r²SCAN+rVV10 in our DFT code (PAW, 480 eV, dipole correction) relaxed up to 6 Å on each side of the interface, and the same atoms of each slab alone, for up to three pairs of endings. The values are those of the pair with the highest work of separation less the cost of its two cuts, which is the potential's less what the bare slabs gain in DFT.", "check_against_measurements": {"summary": "The works were compared with published values for 30 pairs. The 6 pairs of solid elements, whose values rest on estimated surface energies, were 0.27 J/m² off (root mean square), but the 24 of a metal on a carbide, nitride or boride, mostly measured as liquid drops and then raised by 28% (the median by which the solid metals' calculated surface energies exceed their liquids' measured surface tensions), were 1.3 J/m² too high on average, and their differences hardly beat predicting none (1.15 against 1.26 J/m²). The work functions of 41 faces, nearly all of elements, were 0.31 eV off, and 0.11 eV too low on average. Works between other compounds, and the distance, are unchecked. About a fifth of the library was added after this comparison: most of its magnets, ordered alloys and semimetals, every crystal of over 24 atoms, and those with Pr, Nd or a noble gas.", "properties": {"work of separation": {"bar": "missed, with an error in a change of 1.18 J/m², against a bar of 0.45 and 1.44 for predicting no change", "least_change_taken_as_resolved": "1.45 J/m²"}, "contact potential": {"bar": "missed, with an error in a change of 0.41 eV, against a bar of 0.30 and 0.82 for predicting no change", "least_change_taken_as_resolved": "0.45 eV"}}}, "warnings": ["Nothing tests how far the two crystals would react in time, or whether this interface could be grown. Other faces, endings or oxygen contents can give very different values."], "substrate": {"formula": "MoP", "space_group": "P-6m2", "lattice_lengths_A": [3.229, 3.229, 3.18], "face": "(10-11)", "cells_in_the_ending": 1, "outer_planes_before_relaxing": "Mo, P at 0.4 Å, Mo at 2.1 Å, P at 2.5 Å", "on_the_relaxed_bare_face": "each element's outermost atom lies at a depth of 0.0 Å for Mo and 0.0 Å for P", "bare_work_function_eV": 4.38}, "film": {"formula": "TiAl", "space_group": "P4/mmm", "lattice_lengths_A": [2.806, 2.806, 4.061], "face": "(101)", "cells_in_the_ending": 1, "outer_planes_before_relaxing": "TiAl, TiAl at 2.3 Å", "on_the_relaxed_bare_face": "each element's outermost atom lies at a depth of 0.0 Å for Al and 0.1 Å for Ti", "note": "The lattice lengths are the unstrained crystal's, and the bare levels the strained film's.", "bare_work_function_eV": 4.44}, "fit": "6 cells of TiAl(101) on 6 of MoP(10-11), with [010] along [10-1-2], in 82.0 Å² and 132 atoms; the film is strained by +0.6% and −1.9% in the plane and +0.2% along its normal", "values": {"work_of_separation_J_per_m2": 4.02, "shortest_distance_across_A": 2.46, "contact_potential_eV": 0.06}, "standard_errors": {}, "definitions": {"work_of_separation_J_per_m2": "The energy to part the interface into two relaxed slabs, with the film still strained.", "shortest_distance_across_A": "The shortest distance between an atom of the substrate and one of the film.", "contact_potential_eV": "The film's work function less the substrate's, on the bare faces that join."}, "search": ["the learned potential PET-MAD, with D3's dispersion, relaxed 32 placings, and has a work of separation of 4.11 J/m² for this one", "MoP ends, before relaxing and in one cell of its face, in Mo, P at 0.4 Å, Mo at 2.1 Å, P at 2.5 Å", "TiAl ends, before relaxing and in one cell of its face, in TiAl, TiAl at 2.3 Å", "TiAl's (101) is (111) on the fcc-like axes that are often used for it"], "other_endings": [], "bonding": "shortest distance across 2.46 Å (Al–P, the film's atom first); contacts within 1.17 times their covalent radii and 0.7 Å of both atoms' shortest: Al–P 1.2 per nm² at 2.46 Å, Ti–P 7.3 per nm² at 2.47–2.72 Å, Ti–Mo 9.8 per nm² at 2.52–3.22 Å, Al–Mo 8.5 per nm² at 2.53–2.81 Å", "structure": {"cell_A": [[0.0, 8.469, 0.0], [-9.688, 0.0, 0.0], [0.0, 0.0, 35.84]], "symbols": "P Mo P Mo P Mo P Mo P Mo P Mo P Mo P Mo P Mo P Mo P Mo P Mo P Mo P Mo P Mo P Mo P Mo P Mo P Mo P Mo P Mo P Mo P Mo P Mo P Mo P Mo P Mo P Mo P Mo P Mo P Mo P Mo P Mo P Mo P Mo P Mo Ti Al Ti Al Ti Al Ti Al Ti Al Ti Al Ti Al Ti Al Ti Al Ti Al Ti Al Ti Al Ti Al Ti Al Ti Al Ti Al Ti Al Ti Al Ti Al Ti Al Ti Al Ti Al Ti Al Ti Al Ti Al Ti Al Ti Al Ti Al Ti Al Ti Al", "substrate_atoms": 72, "positions_from_the_learned_potential_A": [[-4.85, 5.41, 6.76], [-4.85, 7.85, 7.27], [-6.46, 7.21, 8.9], [-4.85, 5.37, 9.26], [-6.46, 4.77, 10.99], [-6.46, 7.19, 11.35], [-4.84, 6.6, 13.1], [-6.46, 4.79, 13.42], [-6.46, 8.44, 15.23], [-4.85, 6.61, 15.52], [-6.46, 6.0, 17.46], [-8.03, 4.15, 17.5], [-3.23, 1.17, 6.76], [-3.23, 3.62, 7.27], [-4.85, 2.97, 8.9], [-3.23, 1.14, 9.26], [-4.85, 0.54, 10.99], [-4.84, 2.96, 11.35], [-3.23, 2.35, 13.09], [-4.85, 0.55, 13.44], [-4.87, 4.17, 15.14], [-3.26, 2.35, 15.53], [-4.77, 1.72, 17.66], [-6.47, 8.41, 17.62], [-1.62, 5.41, 6.76], [-1.62, 7.85, 7.27], [-3.23, 7.21, 8.9], [-1.62, 5.37, 9.26], [-3.23, 4.77, 10.99], [-3.23, 7.19, 11.35], [-1.61, 6.58, 13.09], [-3.23, 4.78, 13.43], [-3.24, 8.4, 15.15], [-1.61, 6.56, 15.51], [-3.22, 5.91, 17.31], [-4.88, 4.16, 17.48], [-0.0, 1.17, 6.76], [-0.0, 3.62, 7.27], [-1.62, 2.97, 8.9], [-0.0, 1.14, 9.26], [-1.62, 0.54, 10.99], [-1.62, 2.96, 11.35], [-9.68, 2.35, 13.09], [-1.61, 0.54, 13.43], [-1.61, 4.14, 15.16], [-9.65, 2.35, 15.52], [-1.6, 1.7, 17.17], [-3.14, 8.34, 17.54], [-8.08, 5.41, 6.76], [-8.08, 7.85, 7.27], [-0.0, 7.21, 8.9], [-8.07, 5.37, 9.26], [-0.0, 4.77, 10.99], [-0.0, 7.19, 11.35], [-8.07, 6.6, 13.1], [-9.68, 4.78, 13.43], [-9.67, 8.4, 15.14], [-8.06, 6.61, 15.52], [-0.0, 5.9, 17.31], [-1.62, 4.05, 17.55], [-6.46, 1.17, 6.76], [-6.46, 3.62, 7.27], [-8.08, 2.97, 8.9], [-6.46, 1.14, 9.26], [-8.08, 0.54, 10.99], [-8.07, 2.96, 11.35], [-6.46, 2.36, 13.13], [-8.06, 0.55, 13.44], [-8.04, 4.17, 15.15], [-6.45, 2.37, 15.6], [-8.15, 1.72, 17.64], [-0.06, 8.33, 17.52], [-5.56, 6.02, 28.95], [-7.96, 7.43, 29.08], [-8.81, 6.02, 26.67], [-6.39, 7.44, 26.69], [-7.22, 6.03, 24.38], [-4.8, 7.44, 24.38], [-5.61, 6.0, 22.06], [-8.06, 7.42, 22.1], [-8.9, 6.04, 19.66], [-6.47, 7.36, 19.96], [-0.71, 6.02, 28.95], [-3.12, 7.43, 29.08], [-3.96, 6.02, 26.67], [-1.54, 7.44, 26.69], [-2.38, 6.03, 24.38], [-9.64, 7.44, 24.38], [-0.77, 6.07, 22.08], [-3.21, 7.42, 22.06], [-4.01, 6.03, 19.64], [-1.61, 7.51, 19.69], [-5.56, 0.38, 28.95], [-7.96, 1.79, 29.08], [-8.81, 0.38, 26.67], [-6.39, 1.79, 26.69], [-7.22, 0.38, 24.38], [-4.8, 1.79, 24.38], [-5.64, 0.38, 22.14], [-8.05, 1.8, 22.08], [-8.76, 0.37, 19.84], [-6.47, 1.85, 19.71], [-0.71, 0.38, 28.95], [-3.12, 1.79, 29.08], [-3.96, 0.38, 26.67], [-1.54, 1.79, 26.69], [-2.38, 0.38, 24.38], [-9.64, 1.79, 24.38], [-0.79, 0.41, 22.07], [-3.21, 1.8, 22.06], [-4.17, 0.36, 19.84], [-1.62, 1.73, 19.6], [-5.56, 3.2, 28.95], [-7.96, 4.61, 29.08], [-8.81, 3.2, 26.67], [-6.39, 4.61, 26.69], [-7.22, 3.2, 24.38], [-4.8, 4.61, 24.38], [-5.64, 3.17, 22.05], [-8.05, 4.63, 22.06], [-8.92, 3.22, 19.78], [-6.44, 4.57, 19.73], [-0.71, 3.2, 28.95], [-3.12, 4.61, 29.08], [-3.96, 3.2, 26.67], [-1.54, 4.61, 26.69], [-2.38, 3.2, 24.38], [-9.64, 4.61, 24.38], [-0.78, 3.19, 22.12], [-3.22, 4.62, 22.09], [-3.99, 3.21, 19.76], [-1.62, 4.68, 20.02]], "relaxed_positions_A": [[-4.85, 5.41, 6.76], [-4.85, 7.85, 7.27], [-6.46, 7.21, 8.9], [-4.85, 5.37, 9.26], [-6.46, 4.77, 10.99], [-6.46, 7.19, 11.35], [-4.85, 6.63, 13.11], [-6.46, 4.81, 13.43], [-6.46, 8.49, 15.23], [-4.86, 6.66, 15.54], [-6.45, 6.07, 17.49], [-8.04, 4.22, 17.52], [-3.23, 1.17, 6.76], [-3.23, 3.62, 7.27], [-4.85, 2.97, 8.9], [-3.23, 1.14, 9.26], [-4.85, 0.54, 10.99], [-4.84, 2.96, 11.35], [-3.23, 2.37, 13.11], [-4.85, 0.58, 13.44], [-4.86, 4.22, 15.14], [-3.27, 2.4, 15.56], [-4.78, 1.77, 17.64], [-6.47, 8.48, 17.66], [-1.62, 5.41, 6.76], [-1.62, 7.85, 7.27], [-3.23, 7.21, 8.9], [-1.62, 5.37, 9.26], [-3.23, 4.77, 10.99], [-3.23, 7.19, 11.35], [-1.62, 6.6, 13.1], [-3.23, 4.8, 13.43], [-3.23, 8.44, 15.16], [-1.61, 6.59, 15.53], [-3.21, 5.97, 17.32], [-4.86, 4.22, 17.49], [-0.0, 1.17, 6.76], [-0.0, 3.62, 7.27], [-1.62, 2.97, 8.9], [-0.0, 1.14, 9.26], [-1.62, 0.54, 10.99], [-1.62, 2.96, 11.35], [-9.68, 2.37, 13.11], [-1.61, 0.56, 13.42], [-1.61, 4.17, 15.15], [-9.64, 2.4, 15.55], [-1.61, 1.76, 17.23], [-3.17, 8.4, 17.58], [-8.08, 5.41, 6.76], [-8.08, 7.85, 7.27], [-0.0, 7.21, 8.9], [-8.07, 5.37, 9.26], [-0.0, 4.77, 10.99], [-0.0, 7.19, 11.35], [-8.07, 6.63, 13.11], [-9.68, 4.8, 13.43], [-9.68, 8.44, 15.15], [-8.06, 6.66, 15.55], [-0.01, 5.96, 17.33], [-1.62, 4.12, 17.57], [-6.46, 1.17, 6.76], [-6.46, 3.62, 7.27], [-8.08, 2.97, 8.9], [-6.46, 1.14, 9.26], [-8.08, 0.54, 10.99], [-8.07, 2.96, 11.35], [-6.46, 2.39, 13.13], [-8.06, 0.57, 13.44], [-8.05, 4.23, 15.15], [-6.46, 2.43, 15.61], [-8.15, 1.78, 17.63], [-0.04, 8.39, 17.55], [-5.57, 6.03, 28.99], [-7.97, 7.44, 29.12], [-8.82, 6.03, 26.71], [-6.4, 7.44, 26.74], [-7.23, 6.03, 24.42], [-4.81, 7.44, 24.42], [-5.63, 6.0, 22.09], [-8.07, 7.43, 22.13], [-8.89, 6.04, 19.69], [-6.47, 7.38, 19.96], [-0.72, 6.03, 28.99], [-3.13, 7.44, 29.12], [-3.98, 6.03, 26.71], [-1.55, 7.44, 26.74], [-2.39, 6.03, 24.42], [-9.65, 7.44, 24.42], [-0.79, 6.08, 22.12], [-3.22, 7.44, 22.09], [-4.02, 6.04, 19.66], [-1.61, 7.51, 19.71], [-5.57, 0.38, 28.99], [-7.97, 1.79, 29.12], [-8.82, 0.38, 26.71], [-6.4, 1.8, 26.74], [-7.23, 0.39, 24.42], [-4.81, 1.8, 24.42], [-5.66, 0.38, 22.19], [-8.07, 1.8, 22.11], [-8.8, 0.38, 19.85], [-6.48, 1.83, 19.78], [-0.72, 0.38, 28.99], [-3.13, 1.79, 29.12], [-3.98, 0.38, 26.71], [-1.55, 1.8, 26.74], [-2.39, 0.39, 24.42], [-9.65, 1.8, 24.42], [-0.82, 0.41, 22.13], [-3.24, 1.81, 22.1], [-4.16, 0.39, 19.85], [-1.63, 1.76, 19.69], [-5.57, 3.2, 28.99], [-7.97, 4.61, 29.12], [-8.82, 3.21, 26.71], [-6.4, 4.62, 26.74], [-7.23, 3.21, 24.42], [-4.81, 4.62, 24.42], [-5.67, 3.18, 22.08], [-8.06, 4.63, 22.09], [-8.92, 3.24, 19.78], [-6.44, 4.57, 19.75], [-0.72, 3.2, 28.99], [-3.13, 4.61, 29.12], [-3.98, 3.21, 26.71], [-1.55, 4.62, 26.74], [-2.39, 3.21, 24.42], [-9.65, 4.62, 24.42], [-0.8, 3.21, 22.15], [-3.23, 4.63, 22.12], [-4.01, 3.23, 19.75], [-1.62, 4.69, 20.03]], "largest_force_eV_per_A": 0.014}, "run_times": ["structure search with the learned potential PET-MAD and D3 (132 atoms): 218 s on 16 vCPUs (AMD EPYC).", "r²SCAN+rVV10 relaxation of a slab in our DFT code, 3 runs (60 to 132 atoms): 40 to 215 s each on 16 vCPUs (AMD EPYC, Intel Xeon).", "r²SCAN+rVV10 single point of a slab in our DFT code, 3 runs (60 to 132 atoms): 59 to 229 s each on 16 vCPUs (AMD EPYC, Intel Xeon)."]}